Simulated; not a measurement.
{"formula": "KMo2O2Cl7", "space_group": "C2/c", "property": "surface energy and band edges", "of": {"face": "(0 1 0)", "termination": "KCl3, with 2 Cl at 0.91 Å and O2Cl2 at 1.04 Å beneath it as cut"}, "method": {"name": "r²SCAN+U+rVV10 (U = 2.7 eV on Mo) on a slab, with HSE06 for the band edges that are marked so", "program": "dft", "known_error": "Magnets with a gap are untested, and on ten faces of other crystals ionisation energies were on average 0.8 eV too low in r²SCAN and 0.4 eV off in HSE06, and up to 1.7 and 1.1 too low. No slab in those tests had a U."}, "notes": ["The slab was started in the crystal's magnetic order, and no other was tried at the face.", "The moments are sizes, for each element's outermost atoms, however deep those lie. Each is within a sphere whose radius is about 0.4 of its atom's shortest bond, so a change in that bond at the face changes the value by that alone.", "The cut breaks 7.7 K–Cl (3.25 to 3.42 Å) bonds per nm², for the two new faces together.", "In the slab's middle, the orbitals that have a U started from the crystal's own filling. Near its faces they went on from a thinner slab's, which had started from that too. The free atoms were slightly shaken. The outer ions' other fillings weren't searched, and one may lie lower.", "The slab is bare and stoichiometric. A learned potential (PET-OMat) chose its cut and starting positions, from which r²SCAN+U+rVV10 relaxed it, with its middle held. A reconstruction may have been missed.", "The remaining notes are on the crystal's structure and ground state.", "r²SCAN+U+rVV10 can choose the wrong magnetic order, or give one to a crystal that really has none.", "A U can give moments to a compound with one d electron that really has none, as it does the metal SrVO₃, and VO₂, whose ions really pair."], "caution": "Some of these results are doubtful; see the notes after them.", "structure": {"cell": {"a": 10.948, "b": 11.439, "c": 10.179, "beta": 110.25}, "sites": [["K", "4e", 0, 0.0842, 0.25], ["Mo", "8f", 0.1167, 0.2592, 0.6621], ["O", "8f", 0.2422, 0.171, 0.2919], ["Cl", "4e", 0, 0.5908, 0.25], ["Cl", "8f", 0.0108, 0.322, 0.4334], ["Cl", "8f", 0.1352, 0.1632, 0.8793], ["Cl", "8f", 0.1621, 0.0791, 0.5815]], "relaxed_in": "r²SCAN+U+rVV10 (U = 2.7 eV on Mo)", "starting_structure": "a calculated one from the Materials Project", "slab": {"atoms": 72, "thickness_A": 17.2, "surface_cell": {"a": 10.18, "b": 10.95, "gamma": 69.8}}}, "values": {"surface_energy_J_per_m2": 0.14, "ionisation_energy_eV": 7.0, "electron_affinity_eV": 4.45, "ionisation_energy_hse06_eV": 7.07, "electron_affinity_hse06_eV": 4.44, "gap_at_face_eV": 2.55, "tensile_surface_stress_averaged_over_directions_N_per_m": 0.0, "outer_atoms_move_out_from_slab_middle_A": {"Cl": 0.04, "K": -0.23}, "moment_within_spheres_of_topmost_atoms_μB": {"Mo": 0.4}, "their_moment_within_spheres_in_the_crystal_μB": {"Mo": 0.4}}, "ground_state": {"method": "r²SCAN+U+rVV10", "program": "dft", "energy_above_hull_meV_per_atom": 7, "magnetic_order": "ferromagnetic", "kind_of_order_is_decided_in_this_method": false}, "notes_on_the_results": {"notes": ["In HSE06 the crystal and the slab may have their open shells in different states, so its band edges are less sure.", "Another cut of this face gives 0.17 J/m².", "The remaining notes are on the crystal's structure and ground state.", "The magnetic order is undecided, since the lowest states are too close to rank with confidence.", "The gap depends on the order: in r²SCAN+U+rVV10 and on the same k-points, another state, with opposed spins and no net moment, has a gap that is 0.10 eV wider.", "The gap in r²SCAN+U+rVV10 may be too narrow, but a U on Mo or W can also open a gap in a crystal that is really a metal."]}, "run_times": {"this_property": ["The learned potential PET-OMat, first guess at the structure, which DFT may not use (24 atoms): 14 s on 4 vCPUs (AMD EPYC).", "The learned potential PET-OMat, screening and relaxations of candidate slabs, 3 runs (at most 96 atoms): from 1.9 min (1 face) to 11 min (13 faces) on 16 vCPUs (AMD EPYC), summing to 16 min.", "r²SCAN+U+rVV10 relaxation in a fixed cell, 11 runs (spin-polarised): from 38 s (24 atoms, 20 k-points, 6 steps) to 4.2 min (72 atoms, 4 k-points, cell with vacuum, 10 steps) on 16 vCPUs, summing to 25 min.", "r²SCAN+U+rVV10 single point, 15 runs (spin-polarised): from 15 s (24 atoms, 20 k-points) to 1.8 min (72 atoms, 9 k-points, cell with vacuum) on 16 vCPUs (AMD EPYC), summing to 12 min.", "r²SCAN+U+rVV10 single point with band energies, 5 runs (spin-polarised): from 9 s (24 atoms, 12 k-points, bands at 1 k-point) to 4.0 min (72 atoms, 6 k-points, bands at 17 k-points, cell with vacuum) on 16 vCPUs (AMD EPYC), summing to 15 min.", "HSE06 single point with band energies (24 atoms, 12 k-points, bands at 2 k-points, spin-polarised): 43 s on 16 vCPUs (AMD EPYC).", "HSE06 single point with band energies (24 atoms, 12 k-points, bands at 2 k-points, spin-polarised): 40 s on 32 vCPUs (AMD EPYC).", "PBEsol+U single point, 2 runs (24 atoms, 9 k-points, spin-polarised): 16 s each on 4 vCPUs (AMD EPYC).", "PBEsol+U search for the lowest filling of the orbitals (24 atoms, 9 k-points, spin-polarised, light settings): 52 s on 4 vCPUs (AMD EPYC).", "HSE06 single point, unfinished, 2 runs (48 atoms, 4 k-points, spin-polarised, cell with vacuum): 5.0 to 13 h each on 16 vCPUs (AMD EPYC).", "HSE06 single point, 2 runs (48 atoms, 4 k-points, spin-polarised, cell with vacuum): 23 to 28 min each on 32 vCPUs (AMD EPYC).", "Together these used 326 vCPU-hours.", "These runs were for 4 cuts of its faces together."]}}